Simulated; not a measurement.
{"formula": "SrNiIrGe2", "space_group": "I-4m2", "property": "relaxed structure and formation energy", "method": {"name": "r²SCAN", "program": "dft", "known_error": "On magnetic metals in our tests, it missed measured formation enthalpies by 0.08 eV per atom and volumes by 2% on average. Its competing phases and elements may have used any of our builds. Put on one zero, their energies agreed within 0.13 meV per atom in nine of ten, but about one magnetic run in fifty ended in another state."}, "notes": ["A learned potential took the relaxation's first steps, and DFT finished it. No distortion of lower symmetry was looked for, except any that an order of spins or orbitals brings, so the crystal may be unstable against one.", "The values with spin–orbit coupling rest on a further run, with no atom moved and the spins started along c. All the others leave it out.", "The hull is built from a list of measured and predicted phases of these elements, in the same method. Most of those were relaxed by a learned potential and then loosely by DFT, which in a few left the potential's cell as it was.", "In our tests the cohesive energies of 22 transition metals missed by 0.4 eV per atom on average, and a compound carries its elements' errors in proportion.", "The states at the Fermi level are averaged over about 0.1 eV.", "The formation energy is relative to fcc Sr (ferromagnetic in r²SCAN, unlike the real metal; the moments lower that metal by about 8 meV per Sr atom), ferromagnetic fcc Ni, fcc Ir and diamond Ge.", "Our list of phases has no other structure of this formula, so none was compared."], "caution": "Some of these results are doubtful; see the notes after them.", "values": {"formation_energy_eV_per_atom": -0.587, "energy_above_hull_meV_per_atom": 34, "cohesive_energy_eV_per_atom": 4.85, "band_gap_eV": 0.0, "states_at_fermi_level_per_eV_per_atom": 0.42, "unenhanced_sommerfeld_coefficient_mJ_per_K2_per_mol_of_atoms": 0.99, "density_g_per_cm3": 8.66, "volume_Å3_per_atom": 18.56, "magnetic_order": "antiferromagnetic", "kind_of_order_is_decided_in_this_method": false, "net_moment_μB_per_formula_unit": 0.0, "formation_energy_with_spin_orbit_eV_per_atom": -0.582, "band_gap_with_spin_orbit_eV": 0.0, "states_at_fermi_level_with_spin_orbit_per_eV_per_atom": 0.44, "dimensions_of_bonding": 3, "is_polar": false, "nearest_neighbours_Å": {"Ir–Ge": 2.42, "Ni–Ge": 2.42, "Sr–Ge": 3.26}, "neighbours": {"Sr": "8 Ge at 3.26 Å, 4 Ni at 3.42 Å and 4 Ir at 3.42 Å", "Ni": "4 Ge at 2.42 Å, 4 Ir at 2.92 Å and 4 Sr at 3.42 Å", "Ir": "4 Ge at 2.42 Å, 4 Ni at 2.92 Å and 4 Sr at 3.42 Å", "Ge": "2 Ni at 2.42 Å, 2 Ir at 2.42 Å, 1 Ge at 2.90 Å and 4 Sr at 3.26 Å"}, "lowest_mixture_of_other_formulas": [{"formula": "SrIr2Ge2", "space_group": "I4/mmm", "share_of_atoms": 0.5, "formation_energy_eV_per_atom": -0.721, "structure_is_from": "the Materials Project"}, {"formula": "SrNi2Ge2", "space_group": "I4/mmm", "share_of_atoms": 0.5, "formation_energy_eV_per_atom": -0.521, "structure_is_from": "the Materials Project"}], "energy_above_that_mixture_meV_per_atom": 34}, "structure": {"cell": {"a": 4.128, "c": 10.893}, "sites": [["Sr", "2a", 0, 0, 0], ["Ni", "2c", 0, 0.5, 0.25], ["Ir", "2d", 0, 0.5, 0.75], ["Ge", "4e", 0, 0, 0.3667]], "relaxed_in": "r²SCAN", "before_relaxation": {"source": "a calculated one from the Open Quantum Materials Database", "space_group": "I-4m2", "cell": {"a": 4.211, "c": 10.644}, "sites": [["Sr", "2a", 0, 0, 0], ["Ni", "2c", 0, 0.5, 0.25], ["Ir", "2d", 0, 0.5, 0.75], ["Ge", "4e", 0, 0, 0.3681]]}}, "notes_on_the_results": {"notes": ["The magnetic order is undecided, since the lowest states are too close to rank with confidence. DFT often gives a metal weak moments that the real one lacks, so this one's may not be real."]}, "run_times": {"relaxation_and_ground_state": ["The learned potential PET-OMat, first guess at the structure, which DFT may not use (5 atoms): 9 s on 4 vCPUs (AMD EPYC).", "r²SCAN single point, 9 runs: from 5 s (5 atoms, 400 k-points, light settings) to 29 s (10 atoms, 200 k-points, spin-polarised, light settings) on 4 vCPUs (AMD EPYC), summing to 2.2 min.", "r²SCAN single point, 2 runs (spin-polarised): 12 s (10 atoms, 486 k-points) and 33 s (20 atoms, 128 k-points, light settings) on 16 vCPUs (AMD EPYC).", "r²SCAN relaxation (5 atoms, 400 k-points, spin-polarised, 5 steps): 26 s on 4 vCPUs (AMD EPYC).", "r²SCAN relaxation, 2 runs (spin-polarised, 5 steps): 18 s (5 atoms, 972 k-points) and 20 s (10 atoms, 486 k-points) on 16 vCPUs (AMD EPYC).", "r²SCAN single point (10 atoms, 288 k-points, spin-polarised, light settings): 27 s on 16 vCPUs (AMD EPYC).", "r²SCAN single point with band energies (10 atoms, 486 k-points, bands at 126 k-points, spin-polarised): 26 s on 16 vCPUs (AMD EPYC).", "r²SCAN single point with density of states (10 atoms, 147 k-points, 1,176-point k-mesh for the density of states, spin-polarised): 24 s on 16 vCPUs (AMD EPYC).", "r²SCAN+SOC single point with density of states (10 atoms, 147 k-points, 1,176-point k-mesh for the density of states): 38 s on 16 vCPUs (AMD EPYC).", "Together these used 64 vCPU-minutes."]}}